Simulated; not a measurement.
{"formula": "Rb2CeCoO4", "space_group": "I-4", "property": "band gap", "method": {"name": "HSE06, without phonons or spin–orbit coupling", "program": "dft", "known_error": "In our tests on 44 magnetic insulators of 3d metals, HSE06 missed the measured gap, mostly an edge of absorption, by 0.7 eV on average, and was usually too wide."}, "notes": ["Whether the gap is direct is judged in the zone of the magnetic cell, which is twice as large as the crystal's primitive cell and folds its bands.", "Excitations within a partly filled d shell can absorb light far below this gap.", "The remaining notes are on the crystal's structure and ground state.", "r²SCAN+U can choose the wrong magnetic order, or give one to a crystal that really has none."], "values": {"band_gap_eV": 2.77, "gap_type": "indirect", "least_direct_gap_eV": 2.81, "sizes_of_the_largest_moments_within_atomic_spheres_μB": {"Co": 2.5}}, "structure": {"cell": {"a": 6.207, "c": 7.906}, "sites": [["Rb", "2a", 0, 0, 0], ["Rb", "2c", 0, 0.5, 0.25], ["Ce", "2b", 0, 0, 0.5], ["Co", "2d", 0, 0.5, 0.75], ["O", "8g", 0.1446, 0.256, 0.6359]], "relaxed_in": "r²SCAN+U (U = 1 eV on Ce and 2.3 eV on Co)", "starting_structure": "a calculated one from the Alexandria database"}, "ground_state": {"method": "r²SCAN+U", "program": "dft", "energy_above_hull_meV_per_atom": 99, "band_gap_eV": 1.6, "magnetic_order": "antiferromagnetic"}, "run_times": {"this_property": ["HSE06 single point (16 atoms, 32 k-points, spin-polarised): 3.0 min on 16 vCPUs (Intel Xeon)."]}}